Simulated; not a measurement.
{"property": "migration barrier, by several methods", "host": "MgO", "host_structure": "rock-salt", "defect": "interstitial Ni", "charge": 0, "unpaired_electrons": 0, "definition": "The highest point of the lowest path that was found on which the guest can travel without end in at least one direction, counted from the defect's lowest form (a form is a relaxed local minimum), at a fixed charge and spin. As for diffusion in equilibrium, the path needn't pass through that form, though a guest that starts there has to get out of it first. The guest may take a host atom's site while that atom stays beside it (within 3.3 Å for the lowest form, unless the path has a lower one, and about 4.7 Å on the way, or 0.3 Å more in the larger cell). It leaves out the energy to form the defect, and any trapping at others. That path is r²SCAN's, for travel in all three dimensions. A rough first look in r²SCAN tried the charges +2, +1 and 0. This one was taken as the lowest of those over part of the gap. It needn't be the stable one at a given Fermi level.", "in_every_method": "The structures are r²SCAN's, in fixed supercells on the host's r²SCAN lattice, and the other methods' values are at those. A method shares the doubts of those that it builds on. There is no zero-point, thermal or spin–orbit term, and the two functionals have no added dispersion term. The values are for supercells with no spin polarisation, and a state with opposite moments on two parts of the defect can be lower.", "check_against_measurements": "The only measured barriers of interstitials in oxides were of H, Li and He in TiO₂, SnO₂ and In₂O₃. The methods agreed far better with each other than with those. The search can miss a lower form or path, which no later method would mend, and a measured barrier can include trapping or be along a harder direction.", "methods": [{"method": "r²SCAN", "program": "dft", "how": "Plane-wave PAW DFT, on the host's r²SCAN lattice, with the supercell fixed and all atoms free. Forms were relaxed from many starts and joined by climbing-image elastic bands, in r²SCAN at 420 eV, in 128 sites with one mean-value k-point. The search then went on from its low forms and hops in 250 sites with the Γ point. In all it took 59 relaxations and 24 bands in r²SCAN. r²SCAN's barrier is from single points on the deciding structures, at 520 eV with one mean-value k-point. Those runs were made earlier, and aren't among the times below.", "known_error": "It missed 5 measured barriers in oxides by 0.42 eV on average (at worst 1.16 too low).", "barrier_eV": 0.57}, {"method": "HSE06", "program": "dft", "how": "r²SCAN's value, plus the change from r²SCAN to HSE06 in self-consistent single points, in 128 sites at 520 eV with one mean-value k-point.", "known_error": "It missed 5 measured barriers in oxides by 0.44 eV on average (at worst 1.17 too low).", "barrier_eV": 0.58}, {"method": "RPA+ on r²SCAN's orbitals", "program": "dft", "how": "r²SCAN's value, plus the change from r²SCAN to exact exchange with random-phase correlation and a local short-range correction, evaluated once on r²SCAN's orbitals. That is for the whole cell of 128 sites at 500 eV, without the cores' correlation, at the one k-point (½, ½, 0).", "known_error": "It missed 5 measured barriers in oxides by 0.47 eV on average (at worst 1.16 too low). Another k-point moved its change by up to 0.24 eV in a test with a small gap, and by 0.03 or less in four others.", "barrier_eV": 0.51, "each_run_with_its_scf": ["40.1 minutes on 32 vCPUs, with 31 GiB", "45.0 minutes on 32 vCPUs, with 31 GiB"]}, {"method": "RPA+ on HSE06's orbitals", "program": "dft", "how": "HSE06's value, plus the change from HSE06 to exact exchange with random-phase correlation and a local short-range correction, evaluated once on HSE06's orbitals. That is for the whole cell of 128 sites at 500 eV, without the cores' correlation, at the one k-point (½, ½, 0).", "known_error": "It missed 5 measured barriers in oxides by 0.47 eV on average (at worst 1.16 too low). Other k-points moved its change by up to 0.05 eV in five hops in Si and Ge.", "barrier_eV": 0.52, "each_run_with_its_scf": ["74.3 minutes on 60 vCPUs, with 45 GiB", "50.9 minutes on 60 vCPUs, with 45 GiB"]}, {"method": "CCSD(T) embedded in RPA+", "program": "dft", "how": "The value in RPA+ on HSE06's orbitals, plus the change when coupled cluster with singles, doubles and perturbative triples replaces it for 58 electrons on and around 1 Ni, 3 O and 2 Mg, in the same cell and at the same k-point. It keeps about 8 to 11 virtual natural orbitals for each occupied one, with an MP2 correction for more. The rest of the crystal stays in RPA+.", "known_error": "It missed 5 measured barriers in oxides by 0.46 eV on average (at worst 1.13 too low). A larger region or more virtual orbitals moved it by up to 0.03 eV in five simple closed-shell hops.", "barrier_eV": 0.48, "each_run_with_its_scf_and_rpa": ["142.1 minutes on 60 vCPUs, with 45 GiB", "123.7 minutes on 60 vCPUs, with 45 GiB"]}], "warnings_in_those_runs": {"correlation_precision": "With these settings, the correlated method runs partly below double precision."}, "structures": {"about": "r²SCAN's places in the smaller cell, in Å, of the atoms near the change, at the minimum and then at the saddle, where like atoms are paired by nearness. The saddle needn't lie beside the minimum, so the arrows needn't show a single hop, and an atom's periodic image may be nearer to the guest than the place that is shown. A star marks CCSD(T)'s region.", "unit_cell_ang": [[4.204, 0.0, 0.0], [0.0, 4.204, 0.0], [0.0, 0.0, 4.204]], "supercell_ang": [[0.0, 8.409, 8.409], [8.409, 0.0, 8.409], [8.409, 8.409, 0.0]], "atoms": ["Ni* 0.00 0.00 0.00 → -0.36 0.05 -0.55", "O* -1.27 -1.27 0.12 → -1.18 -1.36 0.27", "O* 1.27 1.27 0.12 → 1.18 1.18 0.13", "O* -1.13 1.13 -1.98 → -1.04 1.18 -2.08", "Mg* 1.43 -1.43 0.24 → 1.22 -1.23 0.23", "Mg* -1.43 1.43 0.24 → -1.40 1.47 0.49", "Mg -1.07 -1.06 -1.95 → -1.14 -1.23 -2.12", "Mg 1.07 1.07 -1.95 → 1.12 1.11 -2.02", "O 1.13 -1.13 -1.98 → 1.11 -1.12 -2.01", "Mg -1.04 -1.04 2.18 → -1.05 -1.06 2.23", "Mg 1.04 1.04 2.18 → 1.04 1.05 2.20", "O 1.14 -1.14 2.28 → 1.07 -1.07 2.26", "O -1.14 1.14 2.28 → -1.10 1.12 2.35", "Mg -3.22 -1.07 0.14 → -3.14 -1.06 0.14", "O -3.28 1.09 0.15 → -3.26 1.12 0.19", "Mg -3.19 1.06 -1.99 → -3.11 1.05 -1.95"]}, "run_times": ["r²SCAN single point, in the DFT code, 2 runs (129 atoms): 11 to 13 s each on 16 vCPUs (AMD EPYC).", "HSE06 single point, in the DFT code, 2 runs (129 atoms): 59 to 79 s each on 16 vCPUs (AMD EPYC).", "RPA+ single point on r²SCAN's orbitals, in the DFT code, 2 runs (129 atoms): 2,410 to 2,702 s each on 32 vCPUs (AMD EPYC).", "RPA+ single point on HSE06's orbitals, in the DFT code, 2 runs (129 atoms): 3,057 to 4,460 s each on 60 vCPUs (Intel Xeon).", "CCSD(T) within RPA+ single point on HSE06's orbitals, in the DFT code, 2 runs (129 atoms): 7,420 to 8,524 s each on 60 vCPUs (Intel Xeon)."]}